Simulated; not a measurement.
{"formula": "ScCo6Ge6", "space_group": "P-62m", "property": "electric field gradients and quadrupole couplings", "method": {"name": "r²SCAN", "program": "dft", "known_error": "In our tests on 74 crystals, none a known magnet or with a U, 83 quadrupole couplings lay typically 10% from the measured ones, but small ones can be far off, and in four salts with nearly degenerate d orbitals Fe's Mössbauer splittings were mostly 1.6 to 3 times too large."}, "notes": ["The gradients are for atoms at rest. Vzz is the tensor's principal value of largest size. A coupling is the size of eQVzz/h, for the isotope's tabulated quadrupole moment Q (Stone, IAEA, INDC(NDS)-0833, 2021). A site's number counts its element's sites in the structure's order.", "The gradients are those of the magnetic state, whose order, uneven filling of the orbitals or slight distortion can give a site a gradient or an asymmetry that the structure's symmetry forbids. Where it makes a site's atoms differ, the largest is given. An NQR line leaves out the hyperfine field of that order, which would split it.", "The remaining notes are on the crystal's structure and ground state.", "r²SCAN puts the magnetic metals Cr, Fe and Co too low in energy beside many of their compounds, so one that has been made can seem unstable, most of all where that element is among its competing phases."], "caution": "Some of these results are doubtful; see the notes after them.", "values": {"sites": {"Sc": {"Vzz_1e21_V_per_m2": -2.01, "asymmetry": 0.01, "Vzz_axis": "along c (towards a neighbouring Ge)", "isotope": "45Sc", "quadrupole_coupling_size_MHz": 10.7, "highest_NQR_line_MHz": 2.3}, "Co": {"Vzz_1e21_V_per_m2": 1.38, "asymmetry": 0.32, "isotope": "59Co", "quadrupole_coupling_size_MHz": 14.1, "highest_NQR_line_MHz": 2.98}, "Ge1": {"Vzz_1e21_V_per_m2": -11.5, "asymmetry": 0.01, "isotope": "73Ge", "quadrupole_coupling_size_MHz": 54.7, "highest_NQR_line_MHz": 9.11}, "Ge2": {"Vzz_1e21_V_per_m2": -16.0, "asymmetry": 0.01, "isotope": "73Ge", "quadrupole_coupling_size_MHz": 76.0, "highest_NQR_line_MHz": 12.7}, "Ge3": {"Vzz_1e21_V_per_m2": -8.4, "asymmetry": 0.0, "isotope": "73Ge", "quadrupole_coupling_size_MHz": 39.8, "highest_NQR_line_MHz": 6.64}}}, "structure": {"cell": {"a": 5.004, "c": 7.693}, "sites": [["Sc", "1a", 0, 0, 0], ["Co", "6i", 0.4746, 0, 0.2495], ["Ge", "2c", "1/3", "2/3", 0], ["Ge", "2d", "1/3", "2/3", 0.5], ["Ge", "2e", 0, 0, 0.3407]], "relaxed_in": "r²SCAN", "starting_structure": "a calculated one from the Materials Project"}, "ground_state": {"method": "r²SCAN", "program": "dft", "energy_above_hull_meV_per_atom": 31, "magnetic_order": "antiferromagnetic"}, "notes_on_the_results": {"notes": ["At Co, Ge1, Ge2 and Ge3, a coarser mesh of k-points may change the gradient by up to a quarter, or by 0.04 × 10²¹ V/m² where it is small.", "The remaining notes are on the crystal's structure and ground state.", "The crystal's relaxation began in space group P6/mmm with 13 atoms in the primitive cell, and didn't keep that symmetry.", "DFT often gives a metal weak moments that the real one lacks, so this one's may not be real."]}, "run_times": {"this_property": ["r²SCAN single point with electric field gradients, 2 runs (26 atoms, spin-polarised): 5.9 min (300 k-points) and 16 min (160 k-points) on 16 vCPUs."]}}